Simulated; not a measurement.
{"formula": "VPd4Pt3", "space_group": "Immm", "property": "relaxed structure and formation energy", "method": {"name": "r²SCAN", "program": "dft", "known_error": "On magnetic metals in our tests, it missed measured formation enthalpies by 0.08 eV per atom and volumes by 2% on average. Its competing phases and elements may have used any of our builds. Put on one zero, their energies agreed within 0.13 meV per atom in nine of ten, but about one magnetic run in fifty ended in another state."}, "notes": ["A learned potential took the relaxation's first steps, and DFT finished it. No distortion of lower symmetry was looked for, except any that an order of spins or orbitals brings, so the crystal may be unstable against one.", "The values with spin–orbit coupling rest on a further run, with no atom moved and the spins started along c. All the others leave it out.", "The hull is built from a list of measured and predicted phases of these elements, in the same method. Most of those were relaxed by a learned potential and then loosely by DFT, which in a few left the potential's cell as it was.", "In our tests the cohesive energies of 22 transition metals missed by 0.4 eV per atom on average, and a compound carries its elements' errors in proportion.", "The states at the Fermi level are averaged over about 0.1 eV.", "A label such as Pd1 counts that element's sites, in the structure's order.", "The formation energy is relative to bcc V, fcc Pd (ferromagnetic in r²SCAN, unlike the real metal; the moments lower that metal by about 10 meV per Pd atom) and fcc Pt.", "Our list of phases has no other structure of this formula, so none was compared.", "r²SCAN can give a metal moments that are too large, or that the real one lacks, and can choose the wrong order."], "values": {"formation_energy_eV_per_atom": -0.276, "energy_above_hull_meV_per_atom": 0, "cohesive_energy_eV_per_atom": 5.04, "band_gap_eV": 0.0, "states_at_fermi_level_per_eV_per_atom": 1.0, "unenhanced_sommerfeld_coefficient_mJ_per_K2_per_mol_of_atoms": 2.35, "density_g_per_cm3": 14.88, "volume_Å3_per_atom": 14.81, "magnetic_order": "antiferromagnetic", "kind_of_order_is_decided_in_this_method": true, "net_moment_μB_per_formula_unit": 0.0, "formation_energy_with_spin_orbit_eV_per_atom": -0.27, "band_gap_with_spin_orbit_eV": 0.0, "states_at_fermi_level_with_spin_orbit_per_eV_per_atom": 0.99, "dimensions_of_bonding": 3, "is_polar": false, "nearest_neighbours_Å": {"Pt–Pt": 2.69, "V–Pd": 2.71, "V–Pt": 2.71, "Pd–Pd": 2.76}, "neighbours": {"V": "8 Pt (4 at 2.71 and 4 at 2.76 Å) and 4 Pd at 2.71 Å [cuboctahedron]", "Pd1": "8 Pd (4 at 2.76, 2 at 2.78 and 2 at 2.81 Å) and 4 Pt (2 at 2.79 and 2 at 2.85 Å) [cuboctahedron]", "Pd2": "2 V at 2.71 Å, 6 Pt (2 at 2.73 and 4 at 2.76 Å) and 4 Pd (2 at 2.78 and 2 at 2.81 Å) [cuboctahedron]", "Pt1": "4 Pt at 2.69 Å, 4 Pd at 2.73 Å and 4 V at 2.76 Å [cuboctahedron]", "Pt2": "2 Pt at 2.69 Å, 2 V at 2.71 Å and 8 Pd (4 at 2.76, 2 at 2.79 and 2 at 2.85 Å) [cuboctahedron]"}, "shortest_distances_of_other_pairs_Å": {"V–V": 3.88}, "lowest_mixture_of_other_formulas": [{"formula": "VPd3Pt4", "space_group": "C2/m", "share_of_atoms": 0.455, "formation_energy_eV_per_atom": -0.291, "structure_is_by_analogy": true}, {"formula": "VPd6Pt2", "space_group": "Fmmm", "share_of_atoms": 0.409, "formation_energy_eV_per_atom": -0.219, "structure_is_by_analogy": true}, {"formula": "V2Pd5Pt5", "space_group": "C2/m", "share_of_atoms": 0.136, "formation_energy_eV_per_atom": -0.338, "structure_is_from": "Alexandria"}], "energy_above_that_mixture_meV_per_atom": -9}, "structure": {"cell": {"a": 3.88, "b": 3.917, "c": 15.596}, "sites": [["V", "2a", 0, 0, 0], ["Pd", "4i", 0, 0, 0.2522], ["Pd", "4j", 0.5, 0, 0.1217], ["Pt", "2c", 0.5, 0.5, 0], ["Pt", "4j", 0.5, 0, 0.3803]], "relaxed_in": "r²SCAN", "before_relaxation": {"source": "a calculated one from the Alexandria database", "space_group": "Immm", "cell": {"a": 3.935, "b": 3.949, "c": 15.595}, "sites": [["V", "2a", 0, 0, 0], ["Pd", "4i", 0, 0, 0.252], ["Pd", "4j", 0.5, 0, 0.1206], ["Pt", "2c", 0.5, 0.5, 0], ["Pt", "4j", 0.5, 0, 0.3812]]}}, "notes_on_the_results": {"notes": ["The relaxed crystal is itself among the listed phases, one from Alexandria."]}, "run_times": {"relaxation_and_ground_state": ["The learned potential PET-OMat, first guess at the structure, which DFT may not use (8 atoms): 10 s on 4 vCPUs (AMD EPYC).", "r²SCAN single point, 7 runs (8 atoms): from 12 s (64 k-points, spin-polarised) to 28 s (480 k-points, spin-polarised, light settings) on 4 vCPUs (AMD EPYC), summing to 2.6 min.", "r²SCAN single point, 7 runs (spin-polarised): from 16 s (16 atoms, 196 k-points, light settings) to 85 s (32 atoms, 108 k-points, light settings) on 16 vCPUs, summing to 4.4 min.", "r²SCAN relaxation (8 atoms, 320 k-points, spin-polarised, 5 steps): 18 s on 16 vCPUs (AMD EPYC).", "r²SCAN single point with band energies (16 atoms, 400 k-points, bands at 272 k-points, spin-polarised): 2.0 min on 16 vCPUs (AMD EPYC).", "r²SCAN single point with density of states (16 atoms, 108 k-points, 864-point k-mesh for the density of states, spin-polarised): 46 s on 16 vCPUs (AMD EPYC).", "r²SCAN+SOC single point with density of states (16 atoms, 108 k-points, 864-point k-mesh for the density of states): 4.0 min on 16 vCPUs (AMD EPYC).", "Together these used 3.2 vCPU-hours."]}}